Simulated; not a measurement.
{"formula": "CaPm3Mn4O12", "space_group": "Pm", "property": "magnetic ground state among collinear orders", "method": {"name": "r²SCAN+U (U = 1.7 eV on Mn)", "program": "our DFT code", "known_error": "On oxides and halides with a U in our tests, it told rightly whether a magnet has a net moment or is an antiferromagnet in 158 of 184, missed measured ordered moments by 0.3 μB on average, and gave an order to 10 of 11 that really have none. Its competing phases and elements may have used any of our builds. Put on one zero, their energies agreed within 0.13 meV per atom in nine of ten, but about one magnetic run in fifty ended in another state."}, "notes": ["The moments are spins alone, and a site's is that within a sphere whose radius is about 0.4 of its atom's shortest bond.", "A label such as Mn1 counts that element's sites, in the structure's order.", "The polarisation is averaged over about 0.1 eV.", "Pm is calculated as trivalent, with its 4f electrons held in the core, so their moment and levels are left out. Its PAW file is pslibrary's, regenerated with an added f projector that was set by agreement with VASP."], "caution": "Some of these results are doubtful; see the notes after them.", "values": {"magnetic_order_without_4f_moments": "ferromagnetic", "kind_of_order_is_decided_in_this_method": false, "net_moment_without_4f_moments_μB_per_formula_unit": 15.0, "magnetisation_without_4f_moments_T": 0.77, "site_moments_without_4f_moments_μB": {"Mn1": 3.3, "Mn2": 3.32}, "spin_polarisation_at_fermi_level_percent_without_4f_moments": 100, "whole_band_gap_of_the_insulating_spin_eV": 4.08, "list_of_orders": [{"order": "parallel spins", "energy_meV_per_magnetic_atom": 0}, {"order": "spins opposed in none of the Mn1–Mn1 pairs at 3.79 Å, none of the Mn2–Mn2 pairs at 3.79 Å, none of the Mn1–Mn2 pairs at 3.84 Å, none at 3.86 Å and all of the Mn2–Mn2 pairs at 3.87 Å", "energy_meV_per_magnetic_atom": 45}, {"order": "spins opposed in all of the Mn1–Mn1 pairs at 3.79 Å, all of the Mn2–Mn2 pairs at 3.79 Å, none of the Mn1–Mn2 pairs at 3.84 Å, none at 3.86 Å and none of the Mn2–Mn2 pairs at 3.87 Å", "energy_meV_per_magnetic_atom": 49}, {"order": "spins opposed in all of the Mn1–Mn1 pairs at 3.79 Å, all of the Mn2–Mn2 pairs at 3.79 Å, all of the Mn1–Mn2 pairs at 3.84 Å, all at 3.86 Å and all of the Mn2–Mn2 pairs at 3.87 Å", "energy_meV_per_magnetic_atom": 372}]}, "structure": {"cell": {"a": 5.395, "b": 7.657, "c": 5.515, "beta": 89.88}, "sites": [["Ca", "1a", -0.0023, 0, -0.0094], ["Pm", "1a", 0.4753, 0, 0.494], ["Pm", "1b", 0.4968, 0.5, 0.3951], ["Pm", "1b", 0.9754, 0.5, 0.8953], ["Mn", "2c", 0.4859, 0.247, 0.9452], ["Mn", "2c", 0.9873, 0.2473, 0.4426], ["O", "1a", 0.5688, 0, 0.9237], ["O", "1a", 0.9056, 0, 0.42], ["O", "1b", 0.0647, 0.5, 0.4628], ["O", "1b", 0.4053, 0.5, 0.9602], ["O", "2c", 0.1992, 0.2075, 0.7341], ["O", "2c", 0.2816, 0.2122, 0.2401], ["O", "2c", 0.6984, 0.2932, 0.6538], ["O", "2c", 0.772, 0.2977, 0.1559]], "relaxed_in": "r²SCAN+U (U = 1.7 eV on Mn)", "starting_structure": "a guess, made by putting other elements into another crystal's structure, and relaxing or resizing it with learned potentials"}, "ground_state": {"method": "r²SCAN+U", "program": "our DFT code", "energy_above_hull_meV_per_atom": 0}, "notes_on_the_results": {"notes": ["By their coarse meshes of k-points, the list's energies can be several meV off.", "The pairs that O bridges at over 140° are Mn–O–Mn at 3.78 to 3.87 Å (152 to 155°).", "This is the lowest state found from 37 collinear starts. The list's distances and energies, per Mn, are from rougher runs with fewer k-points, on the structure relaxed from parallel spins. With the two compared states relaxed and with the full k-points, the best other state of short period (spins opposed in all of the Mn1–Mn1 pairs at 3.79 Å, all of Mn2–Mn2 at 3.79 Å, none of Mn1–Mn2 at 3.84 Å, none at 3.86 Å and all of Mn2–Mn2 at 3.87 Å) lies 74 meV per Mn higher. An order that turns over less often, as with two layers up and two down, or unevenly, as with one spin in four, lies closer to parallel spins, at +36 meV per Mn with the full k-points, but isn't counted as the best other state. At least one more order whose period is longer than the shortest in its direction lies closer too, and isn't counted either. The list leaves out further states, from +94 up.", "The best other state, which lay at +103 meV per Mn in the rougher runs, has relaxed into a structure that differs from the ground state's by a strain of up to 2.4% and shifts of up to 0.08 Å. A start with parallel spins that is relaxed from there reaches no clearly lower form.", "The electrons with a U may settle in several states, and this is the lowest that a search found in this cell.", "The ground state's Fermi level lies about 1.3 eV above a gap of about 0.5 eV, with 3 electrons between them for every 20 atoms. It is a half-metal, with its gap in the minority spin.", "The crystal comes out as a metal with its U, which suits insulators: a U favours moments, and an order of charges or orbitals that would open a gap can be missed."]}}